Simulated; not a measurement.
{"title": "Diffusion of K through TiSi, by Si vacancies", "series": ["Guests in TiSi, on the Si site", "K in silicides, on a non-metal's site"], "method": "Plane-wave PAW DFT in our DFT code, in a neutral periodic cell of the ideal crystal, of fixed size, at 0 K, with no zero-point energy or spin–orbit coupling. The learned potential PET-MAD-S 1.6 proposed starting structures, and gives none of the values. r²SCAN relaxed them with quicker settings: a 2×2×2 k-mesh, a smearing of 0.2 eV, coarser grids, larger cores for a host's late metals, and plane waves that fade out around 390 eV. r²SCAN's energies are single points at those structures, on a 6×6×5 mesh (interpolated from a coarser one) with that cutoff at 390 eV and a search for lower electronic and magnetic states, and are extrapolated from a smearing of 0.1 eV to none. PBEsol, RPBE and optB86b-vdW gave single points on the coarse mesh, with spin only where r²SCAN has moments and with those structures stretched to each one's own lattice, and take r²SCAN's correction for the mesh.", "search": "The potential found 17 forms and tried 74 paths between them. r²SCAN then made 19 relaxations, screened the saddles that could matter by single points, and made 9 climbing-image elastic bands, from bent starts. No saddle's vibrations were calculated. The search allows one vacancy, within 5.0 Å of the guest, and at most one host atom on a wrong site, so it leaves out clusters of vacancies. This is diffusion through the perfect lattice, while in a real film grain boundaries are often much faster.", "definitions": "The migration barrier is the highest saddle of the lowest path found on which the guest can travel without end, over the defect's lowest form. The pair has to travel as a whole, so the vacancy must also get round the guest, or leave it and come back. A binding energy is positive where the two attract. The activation energies are the highest saddle over the lone guest on its site, with and without the cost of making the vacancy, and hold at low temperature while few guests are paired. But where a vacancy costs less than the binding energy, most guests on these sites are paired in equilibrium, so the one with equilibrium vacancies counts from the pair, and equals the migration barrier. Clusters aren't allowed for. A guest that prefers another sort of site has to pay that difference too. A removed host atom goes to a reservoir at either of two limits. Each is where the host meets that pure element (hexagonal close-packed Ti; diamond-cubic Si) or, if that comes first, where the other element's vacancies cost nothing. Each method has its own limits, which are named as in r²SCAN. These are outer bounds, which ignore antisites, the host's other compounds and any that the guest would form. A relaxation volume is by how much the defect would swell the crystal at a fixed shape (which the bulk modulus also assumes), and directions are on the conventional cell's three axes.", "known_errors": "Against measurements, the main method's activation energies with equilibrium vacancies, taken at a pure element's chemical potential or midway between the two and not at these records' narrower limits, were 51% off on average (2.25 eV, and at worst 101% too high, for Mo in MoSi₂) for 10 cases in TiC, ZrC, NbC, NiAl, MoSi₂, TiSi₂, CoSi₂ and TiN, and 9 were too high. That misses our mark for the values. The other functionals erred alike. The cell's size and the search's limits explain a part. The rest, which wasn't tested, is probably that real samples are off stoichiometry, and diffuse by clusters of defects or along boundaries. So diffusion in a real film may be many decades faster. The barrier wasn't checked apart from the other terms. In tests, a final mesh 1.6 times as dense moved 9 barriers by 0.01 eV on average (0.4% of their size, and 0.03 eV at most), and 21 vacancies' formation energies by 0.03 eV on average (1.4% of their size, and 0.13 eV at most). Cells of twice the size moved 14 barriers by 0.09 eV on average (3.0% of their size, and 0.39 eV at most), and 12 vacancies' formation energies by 0.07 eV on average (2.3% of their size, and 0.29 eV at most). VASP in our DFT code's place moved 7 barriers by 0.01 eV on average (0.3% of their size, and 0.02 eV at most), and 4 vacancies' formation energies by 0.01 eV on average (0.3% of their size, and 0.02 eV at most). The search can miss a lower path or form. Of 53 routes that a test searched again, twice as hard and with other potentials, 4 ended with a saddle or a resting form over 0.1 eV lower, and 2 with one that much higher, by up to 23% of the barrier. Binding energies are less sure in proportion. The denser mesh moved 7 of them by 0.03 eV on average (9% of their size, and 0.06 eV at most), and the larger cells moved 10 by 0.04 eV (10%, and 0.14 eV at most).", "doubts": ["Some of these results are doubtful; see the notes after them."], "host": {"name": "TiSi", "structure": "FeB type", "space_group": "Pnma (62)", "r²SCAN lattice constants, Å": [6.507, 3.631, 4.99], "r²SCAN bulk modulus, GPa": 155, "supercell": "96 sites, at least 11.91 Å from their images", "formation energy, eV per atom": {"r²SCAN": -0.81, "PBEsol": -0.85, "RPBE": -0.74, "optB86b-vdW": -0.77}, "r²SCAN mean Bader charges, e": {"Ti": 1.26, "Si": -1.26}, "r²SCAN chemical potentials, in eV from the pure elements'": {"Ti-rich": {"Ti": 0.0, "Si": -1.61}, "Si-rich": {"Ti": -1.61, "Si": 0.0}}}, "values": {"migration barrier, eV": {"r²SCAN": 2.38, "PBEsol": 2.28, "RPBE": 2.21, "optB86b-vdW": 2.34}, "vacancy's formation energy, eV": {"against pure Si": {"r²SCAN": 2.82, "PBEsol": 3.01, "RPBE": 2.55, "optB86b-vdW": 2.8}, "Ti-rich": {"r²SCAN": 1.21, "PBEsol": 1.3, "RPBE": 1.07, "optB86b-vdW": 1.25}, "Si-rich": {"r²SCAN": 2.82, "PBEsol": 3.01, "RPBE": 2.55, "optB86b-vdW": 2.8}}, "activation energy with equilibrium vacancies, eV": {"Ti-rich": {"r²SCAN": 2.38, "PBEsol": 2.28, "RPBE": 2.21, "optB86b-vdW": 2.34}, "Si-rich": {"r²SCAN": 3.57, "PBEsol": 3.75, "RPBE": 3.19, "optB86b-vdW": 3.52}}, "binding energy of the lowest pair, eV": {"r²SCAN": 1.62, "PBEsol": 1.53, "RPBE": 1.57, "optB86b-vdW": 1.62}, "activation energy at a fixed concentration of vacancies, eV": {"r²SCAN": 0.75, "PBEsol": 0.75, "RPBE": 0.64, "optB86b-vdW": 0.72}, "the path's highest hop that moves the guest": {"in which": "the guest moves 2.73 Å", "its top over the lowest pair, eV": {"r²SCAN": 2.26, "PBEsol": 2.28, "RPBE": 2.19, "optB86b-vdW": 2.34}}, "directions": "That barrier is for travel along [0 1 0] or any equivalent. A vacancy that goes further than 5.0 Å from the guest wasn't tried, and might open more directions at that barrier.", "migration barrier within the (1 0 0) plane or any equivalent (an upper bound), eV": {"r²SCAN": 4.39, "PBEsol": 4.26, "RPBE": 4.07, "optB86b-vdW": 4.23}, "migration barrier in all three dimensions (an upper bound), eV": {"r²SCAN": 4.59, "PBEsol": 4.39, "RPBE": 4.26, "optB86b-vdW": 4.35}, "agreement": "r²SCAN, PBEsol, RPBE and optB86b-vdW put the migration barrier from 2.21 to 2.38 eV, a spread of 7% of r²SCAN's value."}, "rates": {"about": "Each is log₁₀ of a rate in s⁻¹, as ν exp(−E/kT) with that functional's energy. ν is 5.7 THz, the frequency in a sine-shaped well of the limiting hop's r²SCAN height, length and mass. That leaves out the entropy and the number of equivalent hops, which can add two or more decades, and an error of 0.1 eV is 0.75 decades at 400 °C.", "one pair's passages over the highest saddle": {"100 °C": {"r²SCAN": -19.4, "PBEsol": -18.0, "RPBE": -17.1, "optB86b-vdW": -18.8}, "400 °C": {"r²SCAN": -5.0, "PBEsol": -4.3, "RPBE": -3.8, "optB86b-vdW": -4.7}, "800 °C": {"r²SCAN": 1.6, "PBEsol": 2.1, "RPBE": 2.4, "optB86b-vdW": 1.8}}}, "the lowest form, in r²SCAN": {"form": "The guest lies off the sites, 1.27 Å from the nearest. Empty or shared sites: Si (1.3 Å from the guest), Ti (1.3 Å from the guest). An atom of Ti (2.8 Å from the guest) stands on a site of Si.", "guest's nearest atoms' distances, Å": {"Ti": [2.65, 2.77, 2.84, 2.89, 2.98], "Si": [2.97, 3.07, 3.08, 3.11, 3.17, 3.26]}, "guest's Bader charge, e": 0.51, "guest's Bader volume, Å³": 14.7, "guest's moment, μB": 0.0, "relaxation volume, Å³": 9.6, "atoms around the guest (x y z from it, Å)": "Ti -1.85 -1.90 0.11; Ti -1.81 2.10 0.10; Ti 1.93 1.57 -1.36; Ti 1.70 -1.85 1.43; Si -0.82 -1.72 -2.28; Ti 1.69 1.98 1.46; Si -0.75 1.94 -2.27; Si 3.06 0.10 0.30; Si 2.38 -1.62 -1.18; Si -0.78 -1.65 2.59; Si -0.78 1.84 2.58; Si -3.45 0.11 0.19"}, "the highest saddle, in r²SCAN": {"on a hop in which": "an atom of Si moves 2.37 Å and an atom of Ti moves 1.56 Å", "guest's nearest atoms' distances, Å": {"Ti": [2.36, 2.57, 2.62, 2.9, 2.98], "Si": [2.91, 2.95]}, "guest's Bader charge, e": 0.4, "guest's Bader volume, Å³": 14.2, "guest's moment, μB": 0.0, "relaxation volume, Å³": 11.5, "atoms around the guest (x y z from it, Å)": "Ti 1.29 -0.13 -1.98; Ti -1.61 1.98 -0.26; Ti -1.58 -2.07 -0.30; Ti 1.97 1.89 0.98; Si -0.55 1.74 2.27; Si -0.54 -1.82 2.25; Ti 1.99 -1.98 0.99; Si -3.21 -0.05 -0.17; Ti -2.41 -0.04 2.23; Si 3.28 -0.05 -0.20; Si -0.54 -1.74 -2.74"}, "path": {"about": "Energies here are r²SCAN's with the quicker settings, over form A, which is the lowest with the final ones. These hops can be repeated without end, and each round advances the guest by 1.82 Å along [0 1 0] on average.", "forms": {"A": {"energy, eV": 0.0, "form": "The guest lies off the sites, 1.27 Å from the nearest. Empty or shared sites: Si (1.3 Å from the guest), Ti (1.3 Å from the guest). An atom of Ti (2.8 Å from the guest) stands on a site of Si."}, "B": {"energy, eV": 0.51, "form": "The guest lies off the sites, 1.29 Å from the nearest. Empty or shared sites: Si (1.3 Å from the guest), Ti (1.3 Å from the guest), Si (3.7 Å from the guest). An atom of Ti (3.1 Å from the guest) lies off the sites, 2.39 Å from an atom of Ti."}, "C": {"energy, eV": 1.52, "form": "The guest lies off the sites, 0.77 Å from the nearest. Empty sites: Si (0.8 Å from the guest), Si (3.4 Å from the guest)."}}, "hops": [{"from": "B", "to": "C", "in which": "an atom of Si moves 2.37 Å and an atom of Ti moves 1.56 Å", "top, eV": 2.38}, {"from": "C", "to": "C", "in which": "the guest moves 2.73 Å", "top, eV": 2.27}, {"from": "C", "to": "B", "in which": "an atom of Si moves 2.37 Å and an atom of Ti moves 1.56 Å", "top, eV": 2.38}]}, "notes_on_the_results": {"doubts": ["A host atom's hop limits the path, and atoms can take wrong sites well under its top. Cycles with two host atoms on wrong sites weren't tried, so the barrier is an upper bound.", "The host's atoms are arranged otherwise in the lowest pair than round the lone vacancy. The other methods take r²SCAN's choice for each, which may itself make their binding energies differ."]}, "run_times": ["r²SCAN relaxation of the perfect supercell, in our DFT code (96 atoms): 67 s on 16 vCPUs (AMD EPYC).", "r²SCAN single points at the full cutoff, on the fine mesh with a search for lower electronic states, and on the coarse mesh, in our DFT code, 8 runs (95 to 96 atoms): 22 to 41 s each on one H100.", "single points in PBEsol, RPBE, optB86b-vdW, in our DFT code, 4 runs (95 to 96 atoms): 9 to 45 s each on one H100.", "relaxations of a reference crystal or molecule in each functional, in our DFT code, 8 runs (2 to 8 atoms): 5 to 53 s each on 8 vCPUs (AMD EPYC).", "a search for forms and paths with the learned potential PET-MAD-S 1.6, which only proposes structures (95 atoms): 902 s on 8 vCPUs (AMD EPYC).", "a stretch of the search for the lowest path, which is many r²SCAN relaxations and elastic bands, in our DFT code (95 atoms): 355 s on one H100.", "a search for single sites' forms with the learned potential PET-MAD-S 1.6, which only proposes structures, 2 runs (95 to 96 atoms): 56 to 282 s each on 4 vCPUs (AMD EPYC, Intel Xeon).", "r²SCAN relaxations of one site, in our DFT code, 2 runs (95 to 96 atoms): 70 to 76 s each on 8 vCPUs (AMD EPYC, AMD EPYC 9755)."]}